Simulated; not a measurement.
{"formula": "TaV", "space_group": "P6_3/mmc", "property": "Bader charges", "method": {"name": "r²SCAN, with Bader's analysis of the density", "program": "our DFT code", "known_error": "In our tests on over 100 crystals, our DFT code's and VASP's mean charges of an element differed by 0.01 e in the median, and by about 0.3 e at most, in perchlorates, where our DFT code's match a calculation with all the electrons."}, "notes": ["Sites are numbered by element in the order of the structure's list, and are given only where an element's atoms differ by 0.05 e or more.", "A Bader charge is not an oxidation state: in a salt it's usually smaller, and in an alloy it also counts how the atoms share the space.", "Our own script averages the atoms' charges, and gives any maximum of the density on a bond between two like atoms of a non-metal or metalloid to those atoms.", "Electrons between the atoms, as in an electride, count as an atom's unless the density has a maximum there.", "The values leave out spin–orbit coupling."], "structure": {"cell": {"a": 5.143, "c": 8.269}, "sites": [["Ta", "2a", 0, 0, 0], ["Ta", "4f", "1/3", "2/3", 0.0633], ["V", "6h", 0.826, 0.652, 0.25]], "relaxed_in": "r²SCAN", "starting_structure": "a calculated one from the Open Quantum Materials Database"}, "values": {"mean_charges_e": {"Ta": -0.05, "V": 0.05}, "charges_of_unlike_sites_e": {"Ta1": -0.92, "Ta2": 0.38}, "mean_basin_volumes_Å3": {"Ta": 18.5, "V": 13.0}}, "ground_state": {"method": "r²SCAN", "program": "our DFT code", "energy_above_hull_meV_per_atom": 23, "magnetic_order": "none"}, "notes_on_the_results": {"notes": ["The remaining notes are on the crystal's structure and ground state.", "Spin–orbit coupling takes the ground state's density of states at the Fermi level from 0.64 to 0.50 per eV per atom."]}, "run_times": {"this_property": ["Our DFT code, r²SCAN single point with Bader charges (12 atoms, 600 k-points): 1.8 min on 4 vCPUs (AMD EPYC)."]}}